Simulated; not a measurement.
{"formula": "La2Ru", "space_group": "C2/m", "property": "relaxed structure and formation energy", "method": {"name": "r²SCAN+rVV10", "program": "dft", "known_error": "On layered crystals in our tests, it missed measured formation enthalpies by 0.08 eV per atom and volumes by 1.9% on average. Its competing phases and elements may have used any of our builds. Put on one zero, their energies agreed within 0.13 meV per atom in nine of ten, but about one magnetic run in fifty ended in another state."}, "notes": ["A learned potential took the relaxation's first steps, and DFT finished it. No distortion of lower symmetry was looked for, except any that an order of spins or orbitals brings, so the crystal may be unstable against one.", "The hull is built from a list of measured and predicted phases of these elements, in the same method. Most of those were relaxed by a learned potential and then loosely by DFT, which in a few left the potential's cell as it was.", "In our tests the cohesive energies of 22 transition metals missed by 0.4 eV per atom on average, and a compound carries its elements' errors in proportion.", "The states at the Fermi level are averaged over about 0.1 eV.", "A label such as La1 counts that element's sites, in the structure's order.", "The formation energy is relative to double hcp La and hcp Ru."], "structure": {"cell": {"a": 13.826, "b": 4.19, "c": 6.403, "beta": 103.18}, "sites": [["La", "4i", 0.1089, 0, 0.3232], ["La", "4i", 0.3503, 0, 0.1726], ["Ru", "4i", 0.2656, 0, 0.6837]], "relaxed_in": "r²SCAN+rVV10", "before_relaxation": {"source": "a calculated one from the Alexandria database", "space_group": "C2/m", "cell": {"a": 13.983, "b": 4.235, "c": 6.412, "beta": 103.29}, "sites": [["La", "4i", 0.1075, 0, 0.3226], ["La", "4i", 0.3485, 0, 0.1713], ["Ru", "4i", 0.2659, 0, 0.6851]]}}, "values": {"formation_energy_eV_per_atom": -0.238, "energy_above_hull_meV_per_atom": 58, "cohesive_energy_eV_per_atom": 5.29, "band_gap_eV": 0.0, "states_at_fermi_level_per_eV_per_atom": 0.64, "unenhanced_sommerfeld_coefficient_mJ_per_K2_per_mol_of_atoms": 1.52, "density_g_per_cm3": 6.97, "volume_Å3_per_atom": 30.1, "magnetic_order": "none", "dimensions_of_bonding": 2, "is_polar": false, "nearest_neighbours_Å": {"La–Ru": 2.73}, "neighbours": {"La1": "3 Ru (2 at 2.73 and 1 at 2.78 Å) and 10 La at 3.68 to 4.19 Å", "La2": "3 Ru (2 at 2.91 and 1 at 3.08 Å) and 9 La at 3.68 to 4.07 Å [1 more Ru at 3.72 Å]", "Ru": "6 La at 2.73 to 3.08 Å and 2 Ru at 3.11 Å"}, "lowest_mixture_of_other_formulas": [{"formula": "La7Ru3", "space_group": "Pnma", "share_of_atoms": 0.556, "formation_energy_eV_per_atom": -0.27, "structure_is_from": "the Materials Project"}, {"formula": "La5Ru3", "space_group": "P-1", "share_of_atoms": 0.444, "formation_energy_eV_per_atom": -0.246, "structure_is_from": "Alexandria"}], "energy_above_that_mixture_meV_per_atom": 21}, "notes_on_the_results": {"notes": ["The strongest bonds, judged by their lengths, form layers, and the shortest contact between those is La–La at 4.07 Å.", "The crystal lies 58 meV per atom above another structure of this formula, one from OQMD in space group Pnma. That structure has a formation energy of −0.296 eV per atom and 27.3 Å³ per atom, and is listed with 12 atoms in its primitive cell. On its own mesh of k-points, that structure's gap is zero in r²SCAN+rVV10.", "No lower state came from starting with parallel or opposed spins. The relaxation ended with a net 0.12 μB in its cell of 6 atoms, which counts as only a trace, so the final run had no spin."]}, "run_times": {"relaxation_and_ground_state": ["The learned potential PET-MAD, first guess at the structure, which DFT may not use (6 atoms): 10 s on 4 vCPUs (AMD EPYC).", "r²SCAN+rVV10 single point, 4 runs (6 atoms): from 16 s (200 k-points, light settings) to 32 s (72 k-points, spin-polarised) on 4 vCPUs (AMD EPYC), summing to 82 s.", "r²SCAN+rVV10 single point, 9 runs: from 9 s (6 atoms, 540 k-points) to 33 s (12 atoms, 120 k-points, spin-polarised, light settings) on 16 vCPUs (AMD EPYC), summing to 2.1 min.", "r²SCAN+rVV10 relaxation (6 atoms, 225 k-points, spin-polarised, 7 steps): 67 s on 16 vCPUs (AMD EPYC).", "r²SCAN+rVV10 single point with band energies (6 atoms, 240 k-points, bands at 341 k-points): 13 s on 16 vCPUs (AMD EPYC).", "Together these used 61 vCPU-minutes."]}}